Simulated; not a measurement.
{"formula": "Pd6SnSbTe", "space_group": "I4mm", "property": "plasma frequency and Fermi velocity", "method": {"name": "r²SCAN", "program": "The DFT code and BoltzTraP2 26.3.1", "known_error": "In our tests on 28 metals, its plasma frequencies missed the measured ones by 13% in the median and were mostly too high, most of all in the magnets Fe and FeSn, at 1.7 and 2.6 times the measured."}, "notes": ["BoltzTraP2 interpolated the bands from 918 irreducible k-points. The sums over the Fermi surface are at 300 K, without spin–orbit coupling. The plasma frequency is Drude's, unscreened. All electrons are taken to have one mean free path λ, which isn't calculated. Correlations that make electrons heavier are left out."], "structure": {"cell": {"a": 4.026, "c": 20.844}, "sites": [["Pd", "2a", 0, 0, 0], ["Pd", "2a", 0, 0, 0.3001], ["Pd", "4b", 0, 0.5, 0.0955], ["Pd", "4b", 0, 0.5, 0.4051], ["Sn", "2a", 0, 0, 0.499], ["Sb", "2a", 0, 0, 0.1765], ["Te", "2a", 0, 0, 0.8154]], "relaxed_in": "r²SCAN", "starting_structure": "a calculated one, made by putting other elements into a structure from the Materials Project or the Crystallography Open Database and relaxing it with the learned potential PET-OMat"}, "values": {"plasma_frequency_eV": 3.57, "rms_fermi_velocity_1e5_m_per_s": 5.65, "resistivity_times_mean_free_path_1e-16_ohm_m2": 22.5, "lowest_plasma_frequency_eV": 2.09, "highest_plasma_frequency_eV": 4.12, "resistivity_times_mean_free_path_along_best_axis_1e-16_ohm_m2": 17.2, "resistivity_times_mean_free_path_along_worst_axis_1e-16_ohm_m2": 58.1}, "ground_state": {"method": "r²SCAN", "program": "dft", "energy_above_hull_meV_per_atom": 32, "magnetic_order": "none"}, "notes_on_the_results": {"notes": ["The plasma frequency is 4.12 eV in the ab plane and 2.09 along c, with a root mean square of 3.57. On their own k-mesh, these sums have 0.29 states per eV and atom at the Fermi level.", "The resistivity times λ is 17.2 × 10⁻¹⁶ Ω m² in the ab plane and 58.1 along c, with a harmonic mean of 22.5."]}, "run_times": {"this_property": ["r²SCAN single point with band energies (9 atoms, 256 k-points, bands at 60 k-points): 62 s on 4 vCPUs (Intel Xeon).", "r²SCAN single point with band energies, 6 runs (9 atoms, 256 k-points): from 12 s (bands at 302 k-points) to 60 s (bands at 320 k-points) on 16 vCPUs, summing to 3.0 min.", "BoltzTraP2, band interpolation and Boltzmann transport, 4 runs (9 atoms, 7 bands): from 4 s (157 irreducible k-points) to 8 s (918 irreducible k-points) on 4 vCPUs (Intel Xeon), summing to 23 s.", "Together these used 54 vCPU-minutes."]}}